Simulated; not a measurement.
{"formula": "Ca2Ag4In3", "space_group": "P-3m1", "property": "orbital make-up of the electronic states", "method": {"name": "r²SCAN, with Löwdin's projections of the states", "program": "our DFT code", "known_error": "In our tests on 61 crystals, our DFT code and VASP agreed within 0.05 eV on a centre and 1 point on a share nine times in ten, but another choice of orbitals often changes a share by 10 to 60% of itself, and typically moves a centre by 0.1 eV, or by 0.3 for an early metal's d and 0.7 for a metal's p."}, "notes": ["Our DFT code projects the states on free atoms' orbitals, made orthogonal by Löwdin's method, and our own script averages over energy, so counts and shares are approximate.", "A shell's centre is the mean energy of the middle 80% of its filled states, over all its element's atoms, and its marks are the means around their 10% and 90% points. Its count includes its share of the bonds, so a formally empty shell has one too.", "Energies are from the Fermi level, and states are counted down to −12 eV, or −17 for In 5s and In 5p. A shell may have gaps between its marks, so its centre is a mean and needn't be a level. Weight in a distant band can pull a mark far out, and the centre too.", "Densities of states are of both spins, and are converged to about 5%, except beside narrow peaks and in dips. Those at the Fermi level are averaged over about 0.1 eV, so beside a steep edge they take in its tail.", "The rest of the states lies in shells that aren't named, such as most elements' outer s, or in no orbital, as between the atoms. Most metals' empty p shells aren't projected on, so their neighbours' counts and shares take in part of that weight.", "The empty d shell of Ca is projected on for the shares, and not for the counts.", "The d shell of Ca is wide enough to take in part of the neighbours' states, so its weight at the Fermi level can be too high.", "These states are calculated without spin–orbit coupling, which would split In 5p."], "values": {"filled_shells": {"Ag 4d": {"electrons_per_atom": 9.8, "centre_eV": -5.09, "lower_mark_eV": -5.7, "upper_mark_eV": -4.4}, "In 5s": {"electrons_per_atom": 1.4, "centre_eV": -5.53, "lower_mark_eV": -7.7, "upper_mark_eV": -1.6}, "In 5p": {"electrons_per_atom": 2.7, "centre_eV": -2.49, "lower_mark_eV": -5.9, "upper_mark_eV": -0.4}}, "states_at_the_fermi_level_per_eV_per_atom": 0.36, "mean_states_per_eV_per_atom_in_ranges_from_the_fermi_level": {"−1.5 to 0 eV": 0.38, "−0.3 to 0 eV": 0.39, "0 to 0.3 eV": 0.31, "0 to 1.5 eV": 0.34}, "shares_at_the_fermi_level_percent": {"In 5p": 44, "Ca 3d": 27, "In 5s": 6, "Ag 4d": 6, "the rest": 17}, "states_at_the_fermi_level_per_eV_per_atom_of_its_element": {"Ca 3d": 0.44, "Ag 4d": 0.05, "In 5s": 0.07, "In 5p": 0.48}}, "structure": {"cell": {"a": 4.943, "c": 9.38}, "sites": [["Ca", "2d", "1/3", "2/3", 0.222], ["Ag", "2c", 0, 0, 0.3505], ["Ag", "2d", "1/3", "2/3", 0.9064], ["In", "1a", 0, 0, 0], ["In", "2d", "1/3", "2/3", 0.5869]], "relaxed_in": "r²SCAN", "starting_structure": "a calculated one from the Alexandria database"}, "ground_state": {"method": "r²SCAN", "program": "our DFT code", "energy_above_hull_meV_per_atom": 72, "magnetic_order": "none"}, "notes_on_the_results": {"notes": ["Within 1.5 eV of the Fermi level the density of states, per eV and atom and averaged over about 0.1 eV, is highest (0.57) at the upper end of that range. Within 1.5 eV of the Fermi level it is lowest (0.27) at +0.45 eV."]}, "run_times": {"this_property": ["Our DFT code, r²SCAN single point with density of states, 2 runs (9 atoms, 256 k-points, 1,575-point k-mesh for the density of states): 9 to 20 s each on 16 vCPUs.", "Of these, the runs added for the analysis of the shells (methods run: r²SCAN) used 5.3 vCPU-minutes.", "Of these, the runs added for the analysis of the Fermi level (methods run: r²SCAN) used 2.4 vCPU-minutes.", "A calculation may also rest on runs that weren't added for it."]}}